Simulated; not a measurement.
{"formula": "Ca2AgCuF8", "space_group": "P-1", "property": "band gap", "method": {"name": "HSE06, without phonons or spin–orbit coupling", "program": "dft", "known_error": "In our tests on 44 magnetic insulators of 3d metals, HSE06 missed the measured gap, mostly an edge of absorption, by 0.7 eV on average, and was usually too wide."}, "notes": ["The least direct gap is taken within one spin.", "Excitations within a partly filled d shell can absorb light far below this gap.", "Coordinates of k are in the reciprocal axes of the conventional cell.", "The remaining notes are on the crystal's structure and ground state.", "r²SCAN can choose the wrong magnetic order, or give one to a crystal that really has none."], "values": {"band_gap_eV": 3.09, "gap_type": "between opposite spins", "valence_top_at": "zone-boundary point k = (0.5, 0, 0.5)", "conduction_bottom_at": "zone-boundary point k = (0.5, 0.5, 0.5)", "least_direct_gap_eV": 3.46, "least_direct_gap_at": "Γ", "sizes_of_the_largest_moments_within_atomic_spheres_μB": {"Cu": 0.81, "Ag": 0.63}}, "structure": {"cell": {"a": 3.907, "b": 5.327, "c": 7.8, "alpha": 82.27, "beta": 88.85, "gamma": 82.08}, "sites": [["Ag", "1a", 0, 0, 0], ["Ca", "2i", 0.4966, 0.4894, 0.2556], ["Cu", "1b", 0, 0, 0.5], ["F", "2i", 0.0534, 0.2706, 0.7796], ["F", "2i", 0.0581, 0.2232, 0.2948], ["F", "2i", 0.4041, 0.7608, 0.4714], ["F", "2i", 0.449, 0.7467, 0.9739]], "relaxed_in": "r²SCAN", "starting_structure": "a calculated one from the Alexandria database"}, "ground_state": {"method": "r²SCAN", "program": "dft", "energy_above_hull_meV_per_atom": 37, "band_gap_eV": 1.19, "magnetic_order": "ferrimagnetic"}, "notes_on_the_results": {"notes": ["The valence top is in the spin of the positive moments, and the conduction bottom in the other."]}, "run_times": {"this_property": ["HSE06 single point with band energies (12 atoms, 64 k-points, bands at 2 k-points, spin-polarised): 47 s on 16 vCPUs (AMD EPYC)."]}}